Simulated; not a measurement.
{"formula": "ScNi4Rh", "space_group": "F-43m", "property": "magnetic moments under pressure", "method": {"name": "r²SCAN, from cells of slightly less and more volume with the shape and atoms relaxed, at 0 K", "program": "dft", "known_error": "In our tests of r²SCAN on three strongly magnetic metals, the net moment's fall with pressure was within 12% of the measured one in two of them, but three times too small in YFe₂, and in 29 crystals whose d ln m/d ln V was 1 or more, another meta-GGA found no magnetic order in half, and typically differed by a factor of two in the rest."}, "notes": ["The remaining notes are on the crystal's structure and ground state.", "r²SCAN can give a metal moments that are too large, or that the real one lacks, and can choose the wrong order."], "caution": "The crystal's structure or ground state is in some doubt; see the notes after the results.", "values": {"log_moment_slope_with_log_volume": 1.47, "hydrostatic_bulk_modulus_GPa": 187}, "structure": {"cell": {"a": 6.692}, "sites": [["Sc", "4a", 0, 0, 0], ["Ni", "16e", 0.624, 0.624, 0.624], ["Rh", "4c", 0.25, 0.25, 0.25]], "relaxed_in": "r²SCAN", "starting_structure": "a calculated one from the Alexandria database"}, "ground_state": {"method": "r²SCAN", "program": "dft", "energy_above_hull_meV_per_atom": 50, "magnetic_order": "ferromagnetic"}, "notes_on_the_results": {"notes": ["With 2% less and more volume (steps of 0.02 in ln V), and the shape and atoms relaxed, in the same magnetic order, the pressure changes by +3.91 and −3.58 GPa, which is a bulk modulus of 187 GPa.", "The integral of the spin density's size, which is 0.61 μB per atom, changes by −3.18% when squeezed and by +2.72% when stretched, so d ln m/d ln V is 1.47. The net moment changes by −0.069 and +0.052 μB per formula unit.", "The remaining notes are on the crystal's structure and ground state.", "The ground state leaves out spin–orbit coupling, which is strong on Rh, and can change or remove the moments, and with them the order and any gap."]}, "run_times": {"this_property": ["r²SCAN relaxation in a fixed cell, 3 runs (6 atoms, 11×11×11 k-mesh, spin-polarised, 3 steps): 9 to 23 s each on 16 vCPUs, summing to 44 s."]}}